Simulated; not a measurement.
{"formula": "Ca4As3", "space_group": "Pbam", "property": "point defect", "of": {"defect": "Ge on As's site", "site": ["As", "4f", 0, 0.5, 0.1218]}, "method": {"name": "r²SCAN+rVV10 supercell at one k-point, searched from several starting structures in PBEsol, corrected for its size, and set against HSE06's band edges", "program": "VASP 6.6.1, with our DFT code for the band edges and the permittivity, and pydefect 0.10.1 for the correction", "known_error": "Twenty-four acceptors' levels were 0.26 eV from measured ones on average, and mostly too deep, and localised holes were up to 0.8 eV too deep; formation energies were 0.5 eV off for Schottky and Frenkel pairs, nearly all in halides, and a like calculation of neutral oxygen vacancies was 0.8 eV off."}, "notes": ["Charges from +1 to −1 were calculated, in a supercell of 56 atoms whose images lie 10.3 Å apart. There, at one mean-value k-point, away from Γ, VASP relaxed ten defect structures with PBEsol, and then, with r²SCAN+rVV10, the best at each charge that the defect held. A relaxation stops, often at its first step in the second functional, once it is predicted to gain under 4 meV more in the first or 8 meV in the second, and that gain is counted. One that runs out of steps may have up to 50 meV left. The size correction (after Kumagai and Oba) uses a static permittivity of 18 to 24 by axis. Of three sites it is on the one that is lowest at a charge of −1, by 0.95 and 1.22 eV in PBEsol. Its other charges were started only there, and on another site its levels may differ. Of the five sites that As has, only three were calculated.", "Only the nearest neighbours are listed, so longer bonds may be left out."], "caution": "Some of these results are doubtful; see the notes after them.", "structure": {"cell": {"a": 11.48, "b": 12.018, "c": 10.346}, "sites": [["Ca", "4e", 0, 0, 0.1852], ["Ca", "4g", 0.1014, 0.2929, 0], ["Ca", "4g", 0.2261, 0.5766, 0], ["Ca", "4h", 0.1247, 0.1365, 0.5], ["Ca", "8i", 0.0938, 0.7357, 0.2725], ["Ca", "8i", 0.1762, 0.4338, 0.3235], ["As", "4f", 0, 0.5, 0.1218], ["As", "4g", 0.1394, 0.8571, 0], ["As", "4h", 0.0388, 0.5975, 0.5], ["As", "4h", 0.1354, 0.8864, 0.5], ["As", "8i", 0.1631, 0.1763, 0.2335]], "relaxed_in": "r²SCAN+rVV10", "starting_structure": "a measured one from the Crystallography Open Database"}, "values": {"host_band_gap_eV": 1.13, "stable_charges": [0, -1], "further_charges_may_be_stable": true, "transition_levels": [{"charges": "0/-1", "above_valence_band_eV": 0.14, "below_conduction_band_eV": 0.98}], "formation_energy_with_fermi_level_at_valence_band_top_eV": {"0": 0.44, "-1": 0.58}, "formation_energy_with_fermi_level_in_mid_gap_eV": 0.02, "growth_for_these_energies": {"favours_the_defect": "most", "chemical_potentials_from_elements_at_0_K_eV": {"Ge": -0.17, "As": -1.4}, "in_equilibrium_with": ["solid Ca₃As₂ from our own calculations", "solid CaGe from the Materials Project"]}, "unpaired_electrons": {"0": 1, "-1": 0}}, "ground_state": {"method": "r²SCAN+rVV10", "program": "our DFT code", "energy_above_hull_meV_per_atom": 0, "magnetic_order": "none"}, "notes_on_the_results": {"notes": ["Aligned by the mean electrostatic potential, HSE06's valence-band top lies 0.19 eV below r²SCAN+rVV10's, and its conduction-band bottom 0.18 eV above r²SCAN+rVV10's, whose gap is 0.75 eV with the supercell's settings. Unless it is said below, a deep level stays put while those edges move, so its depth changes by that edge's shift.", "At the level (0/−1) the hole is localised on a single Ge (one with 1 As neighbour). Its energy is taken from the orbital that it empties, in the distorted cell with that orbital filled, since r²SCAN would spread it out, and moves with the valence-band top from r²SCAN to HSE06. In our tests holes that spread this far over their neighbours came out 0.2 to 0.3 eV too deep in a cell of the usual size. So this acceptor may really be shallow. It isn't known whether the defect can turn positive, since no starting structure put a second hole into the first one's distortion.", "At a charge of −1, it has 1 As at 2.59 Å and 6 Ca at 2.96 to 3.02 Å, where As had 1 As at 2.52 Å and 6 Ca at 3.02 Å. At a charge of 0 the defect has the localised hole. 35% of its orbital is on one Ge, with 20% in all on three As nearby. The Ge's bond to As, of 2.59 Å, shortens by 0.05 Å. Farther out, five Ca at 3.01 to 3.34 Å move most, by 0.06 Å.", "These further numbers aren't settled. The distortion that traps the hole costs 0.24 eV, so that its light would peak at 0.74 eV.", "With the Fermi level less than 0.54 eV below the conduction-band bottom its energy is below zero, so it would form until it had pushed the Fermi level back.", "The remaining notes are on the crystal's structure and ground state.", "An estimate puts this formula's other structure higher. It rests on a stored DFT result in ABINIT's r²SCAN, shifted by a fit to the scale of our DFT code's r²SCAN+rVV10. Only the shift depends on a structure that a learned potential relaxed.", "At its size, the gap in r²SCAN+rVV10 is typically 20 to 40% too narrow, by our tests, and can be under half the real one."]}, "run_times": {"this_property": ["Our DFT code, r²SCAN single point (56 atoms, 8 k-points): 45 s on 4 vCPUs (AMD EPYC).", "Our DFT code, r²SCAN single point (56 atoms, 36 k-points): 40 s on 16 vCPUs (AMD EPYC).", "Our DFT code, r²SCAN single point with band energies, 2 runs (56 atoms, 3×3×3 k-mesh): 30 s (bands at 8 k-points) and 70 s (bands at 42 k-points) on 16 vCPUs (AMD EPYC).", "Our DFT code, r²SCAN single point with band energies (56 atoms, 3×3×3 k-mesh, bands at 4 k-points): 80 s on 4 vCPUs (Intel Xeon 6975P-C).", "Our DFT code, HSE06 single point with band energies (56 atoms, 4 k-points, bands at 1 k-point): 35 min on 32 vCPUs (Intel Xeon).", "Our DFT code, r²SCAN DFPT Γ-point phonons, permittivity and Born charges with their ground state (56 atoms, 3×3×3 k-mesh, further k-points of its own for the field's response): 28 s on one H100 GPU.", "pydefect, finite-size charge corrections, 17 runs: 2 to 4 s each on 4 vCPUs (AMD EPYC), summing to 43 s.", "Its runs, timed or not, include those on the perfect crystal, and any on an element, but not those behind its hull of competing phases."]}}